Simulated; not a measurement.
{"formula": "Rb3LiPu2S6", "space_group": "C2/m", "property": "magnetic ground state among collinear orders", "method": {"name": "r²SCAN+rVV10", "program": "dft", "known_error": "On compounds of Ce, Yb and the actinides in our tests, it told rightly whether a magnet has a net moment or is an antiferromagnet in 29 of 41, and gave moments to 30 of 43 that have no magnetic order."}, "notes": ["The moments are spins alone, and a site's is that within a sphere whose radius is about 0.4 of its atom's shortest bond.", "A label such as S1 counts that element's sites, in the structure's order.", "The values with spin–orbit coupling rest on a further run, with no atom moved and the spins started along c. All the others leave it out. A small change in an actinide's spin doesn't show that the coupling matters little.", "A partly filled 5f shell has several states in r²SCAN, and a calculation can end in one that is up to 0.1 eV per atom above the lowest, with another gap and another ranking of the magnetic orders.", "The moments on plutonium are the spins alone, without the orbital moment, which opposes the spin and is usually as large or larger. The real moments on plutonium, and their order, may be quite different, or they may vanish. With five 5f electrons plutonium's real moment is about 1 μB at most, and with six it is zero, so a larger spin here doesn't mean a larger real moment.", "r²SCAN puts the filled 5f levels of plutonium too high and the empty ones too low, so the real gap may be much wider than r²SCAN's."], "caution": "Some of these results are doubtful; see the notes after them.", "values": {"magnetic_order": "ferromagnetic", "kind_of_order_is_decided_in_this_method": false, "net_moment_μB_per_formula_unit": 8.0, "magnetisation_T": 0.29, "site_moments_μB": {"Pu": 4.03, "S1": -0.08, "S2": -0.1}, "with_spin_orbit": {"sizes_of_spin_moments_μB": {"Pu": 3.83}, "net_spin_moment_μB_per_formula_unit": 7.72}, "without_it_on_the_same_k_points": {"sizes_of_spin_moments_μB": {"Pu": 4.03}, "net_spin_moment_μB_per_formula_unit": 8.0}, "list_of_orders": [{"order": "parallel spins", "energy_meV_per_magnetic_atom": 0}, {"order": "spins opposed in none of the Pu–Pu pairs at 4.03 Å, none at 4.10 Å and all at 7.88 Å", "energy_meV_per_magnetic_atom": 0.1}, {"order": "spins opposed in none of the Pu–Pu pairs at 4.03 Å, all at 4.10 Å and none at 7.88 Å", "energy_meV_per_magnetic_atom": 6.6}, {"order": "spins opposed in none of the Pu–Pu pairs at 4.03 Å, all at 4.10 Å and all at 7.88 Å", "energy_meV_per_magnetic_atom": 6.7}, {"order": "spins opposed in all of the Pu–Pu pairs at 4.03 Å, none at 4.10 Å and none at 7.88 Å", "energy_meV_per_magnetic_atom": 35}]}, "structure": {"cell": {"a": 6.961, "b": 12.272, "c": 7.889, "beta": 107.33}, "sites": [["Rb", "2a", 0, 0, 0], ["Rb", "4g", 0, 0.343, 0], ["Li", "2d", 0, 0.5, 0.5], ["Pu", "4h", 0, 0.1669, 0.5], ["S", "4i", 0.2164, 0, 0.6861], ["S", "8j", 0.239, 0.3241, 0.6938]], "relaxed_in": "r²SCAN+rVV10", "starting_structure": "a calculated one from the Alexandria database"}, "ground_state": {"method": "r²SCAN+rVV10", "program": "dft", "energy_above_hull_meV_per_atom": 17}, "notes_on_the_results": {"notes": ["By their coarse meshes of k-points, the list's energies can be several meV off.", "The magnetic order is undecided, since the lowest states are too close to rank with confidence. One of them has opposed spins and no net moment, and the values are for another.", "This is the lowest state found from 11 collinear starts. The list's distances and energies, per Pu, are from rougher runs with fewer k-points, on the structure relaxed from parallel spins. With the full k-points, and relaxed only where that promised a gain, the best other state lies 0.1 meV per Pu higher. The list leaves out further states, from +8.6 up."]}}